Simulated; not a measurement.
{"formula": "Na2AgAsSe4", "space_group": "I-4", "property": "Bader charges", "method": {"name": "r²SCAN+rVV10, with Bader's analysis of the density", "program": "our DFT code", "known_error": "In our tests on over 100 crystals, our DFT code's and VASP's mean charges of an element differed by 0.01 e in the median, and by about 0.3 e at most, in perchlorates, where our DFT code's match a calculation with all the electrons."}, "notes": ["A Bader charge is not an oxidation state: in a salt it's usually smaller, and in an alloy it also counts how the atoms share the space.", "Our own script averages the atoms' charges, and gives any maximum of the density on a bond between two like atoms of a non-metal or metalloid to those atoms.", "The remaining notes are on the crystal's structure and ground state.", "r²SCAN+rVV10 puts Cu's and Ag's filled d levels too high, so such a compound's gap is typically 0.6 to 1.1 eV too narrow, and can close."], "caution": "The crystal's structure or ground state is in some doubt; see the notes after the results.", "values": {"mean_charges_e": {"Na": 0.87, "Ag": 0.32, "As": 0.64, "Se": -0.67}, "mean_basin_volumes_Å3": {"Na": 10.8, "Ag": 24.5, "As": 17.4, "Se": 35.8}}, "structure": {"cell": {"a": 7.428, "c": 7.485}, "sites": [["Na", "2a", 0, 0, 0], ["Na", "2c", 0, 0.5, 0.25], ["Ag", "2b", 0, 0, 0.5], ["As", "2d", 0, 0.5, 0.75], ["Se", "8g", 0.1707, 0.3042, 0.5737]], "relaxed_in": "r²SCAN+rVV10", "starting_structure": "a calculated one from the Alexandria database"}, "ground_state": {"method": "r²SCAN+rVV10", "program": "our DFT code", "energy_above_hull_meV_per_atom": 45, "magnetic_order": "none"}, "notes_on_the_results": {"notes": ["The remaining notes are on the crystal's structure and ground state.", "The crystal's relaxation moved far from the starting structure."]}, "run_times": {"this_property": ["Our DFT code, r²SCAN+rVV10 single point with Bader charges (8 atoms, 192 k-points): 51 s on 4 vCPUs (Intel Xeon)."]}}